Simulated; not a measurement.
{"formula": "AgBiCr4O14", "space_group": "I4", "property": "quasiparticle band gap", "method": {"name": "G₀W₀ from r²SCAN with the DFT code's correction for the incomplete basis, without phonons or spin–orbit coupling, but for the values that name the coupling", "program": "The DFT code, with the basis correction from", "known_error": "In our tests on 28 compounds of Ti, V or Cr, G₀W₀ from r²SCAN with the basis correction and the self-energy's diagonal alone missed 9 measured band gaps by 0.3 eV on average (by 6% in the median) and by 0.9 at worst, and was too wide in 7 and too narrow in 2. It lay from 0.27 eV below to 2.61 eV above the 19 measured optical gaps, which excitons can lower, and differed from them by 32% in the median. Spin–orbit coupling was included in 24 of those tests."}, "notes": ["For the gap with spin–orbit coupling, each band edge is moved as the coupling moves it in r²SCAN.", "Excitons absorb light below this gap: by some tens of meV in a covalent semiconductor, by up to several tenths of an eV in an oxide, and by 1 to 4 eV where molecular ions or separate groups, such as NO₂⁻ or VO₄³⁻, hold them.", "Coordinates of k are in the reciprocal axes of the conventional cell."], "structure": {"cell": {"a": 8.537, "c": 8.056}, "sites": [["Ag", "2a", 0, 0, -0.0075], ["Bi", "2a", 0, 0, 0.4107], ["Cr", "8c", 0.1205, 0.3379, 0.7104], ["O", "4b", 0, 0.5, 0.1861], ["O", "8c", 0.0724, 0.246, 0.8743], ["O", "8c", 0.0991, 0.2256, 0.5491], ["O", "8c", 0.1031, 0.8015, 0.2227]], "relaxed_in": "r²SCAN", "starting_structure": "a measured one from the Crystallography Open Database"}, "values": {"band_gap_eV": 3.53, "gap_type": "indirect, but nearly direct", "valence_top_at": "zone-boundary point k = (0.5, 0.5, 0.5)", "conduction_bottom_at": "zone-boundary point k = (1, 0, 0)", "least_direct_gap_eV": 3.56, "least_direct_gap_at": "zone-boundary point k = (1, 0, 0)", "numerical_error_eV": 0.25, "quasiparticle_weight_at_valence_top": 0.68, "quasiparticle_weight_at_conduction_bottom": 0.71, "gap_between_the_same_states_in_r²SCAN_eV": 2.04, "gap_between_the_same_states_with_bare_exchange_eV": null, "band_gap_with_spin_orbit_eV": 3.38, "valence_top_with_spin_orbit_at": "zone-boundary point k = (0.5, 0, 0.5)", "conduction_bottom_with_spin_orbit_at": "near k = (0, 0, 0.67)", "least_direct_gap_with_spin_orbit_eV": 3.4}, "ground_state": {"method": "r²SCAN", "program": "dft", "energy_above_hull_meV_per_atom": 0, "band_gap_eV": 2.04, "band_gap_with_spin_orbit_eV": 1.9, "magnetic_order": "none"}, "notes_on_the_results": {"notes": ["Other k-points, in another valley or along a flat band, lie so near an edge in energy that whether the gap is direct is too close to tell. Taken at face value, the valence band is about as high at the zone-boundary point k = (0.5, 0, 0.5) as at the zone-boundary point k = (0.5, 0.5, 0.5), and the conduction band is about as high at a point near k = (0, 0, 0.67) as at the zone-boundary point k = (1, 0, 0).", "On 27 k-points, with the screening and the empty bands cut off at 100 eV, G₀W₀'s gap is an unconverged 3.69 eV between the final edge states. Extrapolating the mesh, from 8 and 27 points, changes that by −0.01 eV. The DFT code's own correction for the incomplete basis, taken from two further runs on that finer mesh, one without it and one with it and with the program's own choice of bands and screening cutoff, changes it by −0.16 eV. An edge lies between the mesh's points, where the correction is interpolated. The numerical error is about ±0.25 eV, mostly from the basis. The basis's share of that error isn't measured for this crystal, but is taken as 40% of the correction, and at least 0.25 eV.", "An edge lies at a k-point that only the coarser mesh has, so the gap with bare exchange isn't given.", "The compact d levels of Ag and Cr converge very slowly with the basis in GW, so where they form a band edge, the gap rests on the DFT code's correction for that basis, and may be off by a few tenths of an eV. Its accuracy isn't established for Cr, where the error may be larger.", "As is usual, this G₀W₀ takes only the self-energy's diagonal, and linearises the quasiparticle equation. The weights Z are from the runs without the basis correction.", "The DFT code gives the quasiparticle levels and their correction for the basis, and our own scripts extrapolate them in k-points and interpolate them onto a denser mesh of k-points."]}, "run_times": {"this_property": ["G₀W₀@r²SCAN quasiparticle energies with their ground state (20 atoms, 2×2×2 k-mesh, 754 bands, 100 eV screening cutoff): 41 s on 4 vCPUs (Intel Xeon).", "G₀W₀@r²SCAN quasiparticle energies with their ground state (20 atoms, 3×3×3 k-mesh, 754 bands, 100 eV screening cutoff): 1.9 min on 16 vCPUs (Intel Xeon).", "r²SCAN single point with band energies, 2 runs (20 atoms, 32 k-points): 16 s (bands at 1 k-point) and 17 s (bands at 5 k-points) on 4 vCPUs (Intel Xeon).", "G₀W₀@r²SCAN quasiparticle energies without the basis correction, with their ground state (20 atoms, 3×3×3 k-mesh, 754 bands, 100 eV screening cutoff): 2.5 min on 4 vCPUs (Intel Xeon).", "G₀W₀@r²SCAN quasiparticle energies with the basis correction, with their ground state (20 atoms, 3×3×3 k-mesh, 507 bands, 100 eV screening cutoff): 2.5 min on 4 vCPUs (Intel Xeon).", "r²SCAN+SOC single point with band energies (20 atoms, 32 k-points, with a search for the band edges over many further k-points): 39 s on 16 vCPUs (Intel Xeon).", "Together these used 66 vCPU-minutes."]}}